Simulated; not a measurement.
{"formula": "Cs3Ca2PbF9", "space_group": "P-3m1", "property": "refractive index and optical absorption", "method": {"name": "r²SCAN by independent particles, moved to HSE06's gap, without excitons, local fields, phonons or spin–orbit coupling", "program": "dft", "known_error": "In our tests on 54 crystals with direct gaps over 1.2 eV, it missed the refractive index measured below the gap by 3% on average, while Abbe numbers were about a quarter too high, and absorption near the edge was often only half the measured."}, "notes": ["If p, d or f levels of Pb form a band edge, spin–orbit coupling mixes them, which can shrink the spread between polarisations.", "The onsets share the error of HSE06's gap. In our tests on ten halides of Tl or Pb, HSE06 without spin–orbit coupling missed the measured gap by 0.3 eV on average, either way.", "In our tests on five halides of Tl or Pb, HSE06's gap with the coupling was 0.4 to 1.0 eV narrower than the measured one.", "The remaining notes are on the crystal's structure and ground state.", "Without spin–orbit coupling, the gap in r²SCAN of a halide of Tl or Pb is typically about 10% too narrow.", "With spin–orbit coupling a gap in r²SCAN is usually too narrow, so it needn't be nearer the real one than the gap without."], "caution": "Some of these results are doubtful; see the notes after them.", "structure": {"cell": {"a": 6.526, "c": 8.014}, "sites": [["Cs", "1a", 0, 0, 0], ["Cs", "2d", "1/3", "2/3", 0.334], ["Ca", "2d", "1/3", "2/3", 0.8445], ["Pb", "1b", 0, 0, 0.5], ["F", "3e", 0.5, 0, 0], ["F", "6i", 0.1738, 0.8262, 0.6781]], "relaxed_in": "r²SCAN", "starting_structure": "a calculated one from the Alexandria database"}, "values": {"refractive_index_at_long_wavelengths": 1.57, "electronic_permittivity": 2.46, "refractive_index_at_589_nm": 1.58, "birefringence_at_long_wavelengths": 0.0, "birefringence_at_589_nm": 0.0, "abbe_number": 57, "onset_of_direct_absorption_at_1_per_μm_eV": 6.74, "onset_above_band_gap_eV": 0.1, "onset_of_direct_absorption_at_10_per_μm_eV": 6.86, "direct_absorption_at_589_nm_per_μm": 0, "efficiency_of_an_ideal_solar_cell_0.5_μm_thick_by_direct_absorption_percent": 0.0}, "ground_state": {"method": "r²SCAN", "program": "dft", "energy_above_hull_meV_per_atom": 5, "magnetic_order": "none"}, "notes_on_the_results": {"notes": ["Every transition is moved up by 0.85 eV, which makes the least direct gap 6.73 eV, as in HSE06. The band gap in HSE06 is 6.65 eV, and without phonons nothing is absorbed between the two.", "The transition across r²SCAN's least direct gap, at A, is allowed: its Kane energy 2|p|²/m is 1.68 eV, as a mean over polarisations (0.00 across c and 5.0 along c). Another strong transition lies only 0.14 eV higher, and isn't counted.", "Some polarisation reaches 1 per μm at 6.73 eV, and at 6.83 eV all of them do, a spread of 0.10 eV. By axis, it is first reached at 6.83 eV across c and 6.73 eV along c.", "Up to 14 eV, the mean ε₂, smoothed by 0.1 eV, has peaks of 3.0 at 7.2 eV, 2.1 at 9.5 eV, 2.6 at 11.2 eV and 3.0 at 13.3 eV.", "Spin–orbit coupling, which is left out, narrows the least direct gap by 0.81 eV, and may move the onsets by as much."]}, "run_times": {"this_property": ["HSE06 single point with band energies (15 atoms, 18 k-points, bands at 3 k-points): 13 s on 16 vCPUs (AMD EPYC).", "r²SCAN single point with independent-particle optics (15 atoms, 72 k-points, 134 bands, k·p interpolation between the k-points): 57 s on 4 vCPUs (AMD EPYC).", "r²SCAN single point with independent-particle optics (15 atoms, 72 k-points, 1 k-point for the optics, 48 empty bands): 16 s on 4 vCPUs (AMD EPYC).", "Together these used 8.3 vCPU-minutes."]}}